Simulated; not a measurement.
{"formula": "Th4PaO10", "space_group": "I4/m", "property": "magnetic ordering temperature, exchange couplings and magnons", "method": {"name": "r²SCAN fit to collinear orders' energies, with a classical Monte Carlo", "program": "The DFT code and UppASD 6.0.2", "known_error": "Our tests had too few crystals with such spins to give its error."}, "notes": ["These values belong to the calculated collinear order, which may well not be the real one, and another order would have others.", "The couplings are from the energies of collinear orders, with the relaxed crystal held. 6 runs were made, in cells of up to 30 atoms. The k-meshes have 48 to 60 points. The order's distortion, which is averaged out of the structure, is left out of these runs too. It lowers the calculated order, so the model can understate that order's stability and its ordering temperature.", "The Curie–Weiss temperature is much rougher than an ordering temperature, and can have the wrong sign where couplings compete.", "With the same couplings, quantum spins S would have mean-field and Curie–Weiss temperatures (S + 1)/S times as large as these classical ones.", "The remaining notes are on the crystal's structure and ground state.", "Few compounds of Pa have been made, so a missing competing phase is likelier than usual.", "A partly filled 5f shell has several states in r²SCAN, and a calculation can end in one that is up to 0.1 eV per atom above the lowest, with another gap and another ranking of the magnetic orders.", "r²SCAN puts the filled 5f levels of protactinium too high and the empty ones too low, so the real gap may be much wider than r²SCAN's, as it was by 1.5 to 2 eV in our tests of three dioxides.", "With spin–orbit coupling a gap in r²SCAN is usually too narrow, so it needn't be nearer the real one than the gap without.", "r²SCAN can choose the wrong magnetic order, or give one to a crystal that really has none."], "caution": "Some of these results are doubtful; see the notes after them.", "structure": {"cell": {"a": 8.828, "c": 5.583}, "sites": [["Th", "8h", 0.2007, 0.4, 0], ["Pa", "2a", 0, 0, 0], ["O", "4d", 0, 0.5, 0.25], ["O", "16i", 0.0995, 0.1983, 0.2477]], "relaxed_in": "r²SCAN", "starting_structure": "a calculated one from the Alexandria database"}, "values": {"curie_temperature_K": null}, "ground_state": {"method": "r²SCAN", "program": "dft", "energy_above_hull_meV_per_atom": 8, "magnetic_order": "ferromagnetic", "kind_of_order_is_decided_in_this_method": false}, "notes_on_the_results": {"notes": ["Those differ slightly, which adds to the error of any difference between the runs, and can by itself fail a check.", "Because of the f moments of Pa, none of the figures below is given as a value.", "They are fitted to E = −Σ J e·e over pairs of unit vectors, so a positive J favours parallel spins. There are 3 couplings, out to 8.8 Å, which take in those of longer bonds. They have as many terms as there are energies, so nothing tests the fit. The spins are Pa 1.0 μB, by the orders' net moments. Spin–orbit coupling is left out, and the functional describes the f moments of Pa badly, so what follows may be far from the truth. One of the orders lies 31 meV per spin below the calculated order.", "The chief couplings in meV, each with the first atom's number of such neighbours: Pa–Pa +8.0 (2 at 5.58 Å), +0.06 (8 at 6.84 Å), −7.7 (4 at 8.83 Å).", "All of one atom's couplings add up to: Pa −14.5 meV.", "Cooled in UppASD, the model ends in a spiral or canted state, 31 meV per spin below this order. In that state the Pa–Pa pairs at 6.84 Å that are parallel in this order have a mean cosine of 0.00, and the Pa–Pa pairs at 8.83 Å that are parallel in this order have a mean cosine of −1.00.", "In a classical Monte Carlo (UppASD) the cooled state orders at 132 K, against 182 K in mean field. That state isn't the collinear order that was calculated. The order's stiffness depends on distant couplings, which stand in for all longer ones, so the Monte Carlo's figure is rough. The Curie–Weiss temperature is −56 K for these classical spins.", "The remaining notes are on the crystal's structure and ground state.", "The ground state's moments on protactinium are the spins alone, without the orbital moments that spin–orbit coupling brings. The real moments on protactinium, and their order, may be quite different, or they may vanish.", "A distortion to a lower symmetry strains the crystal by up to 0.4% and shifts atoms by up to 0.03 Å, which is averaged out in the structure that is given."]}, "run_times": {"this_property": ["r²SCAN single point, 2 runs (30 atoms, 60 k-points, spin-polarised): 1.9 to 3.4 min each on 16 vCPUs (Intel Xeon).", "r²SCAN single point, 4 runs (30 atoms, spin-polarised): from 29 s (54 k-points) to 9.8 min (48 k-points) on 16 vCPUs (Intel Xeon), summing to 12 min.", "UppASD, classical Heisenberg Monte Carlo temperature scan with the model's ground state (2 spins and 14 couplings per cell, supercells of some thousands of spins): 20 s on 16 vCPUs (Intel Xeon).", "Together these used 4.8 vCPU-hours."]}}